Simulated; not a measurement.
{"formula": "Na2CdPt2O6", "space_group": "C2/m", "property": "relaxed structure and formation energy", "method": {"name": "r²SCAN", "program": "our DFT code", "known_error": "On oxides and halides in our tests, it missed measured formation enthalpies by 0.07 eV per atom and volumes by 1% on average. Its competing phases and elements may have used any of our builds. Put on one zero, their energies agreed within 0.13 meV per atom in nine of ten, but about one magnetic run in fifty ended in another state."}, "notes": ["A learned potential took the relaxation's first steps, and DFT finished it. No distortion of lower symmetry was looked for, except any that an order of spins or orbitals brings, so the crystal may be unstable against one.", "The values with spin–orbit coupling rest on a further run, with no atom moved. All the others leave it out. In our tests on six compounds, our DFT code and VASP differed by 0.01 eV per atom on average in the coupling's effect on the formation energy.", "The hull is built from a list of measured and predicted phases of these elements, in the same method. Most of those were relaxed by a learned potential and then loosely by DFT, which in a few left the potential's cell as it was.", "In our tests the cohesive energies of 22 transition metals missed by 0.4 eV per atom on average, and a compound carries its elements' errors in proportion.", "A label such as O1 counts that element's sites, in the structure's order.", "The formation energy is relative to bcc Na, hcp Cd, fcc Pt and O₂ molecules.", "Our list of phases has no other structure of this formula, so none was compared.", "The gap of an oxide of Zn, Cd, In or tetravalent Sn in r²SCAN is often half the real one."], "structure": {"cell": {"a": 5.41, "b": 9.636, "c": 5.653, "beta": 108.54}, "sites": [["Na", "4g", 0, 0.1625, 0], ["Cd", "2c", 0, 0, 0.5], ["Pt", "4h", 0, 0.335, 0.5], ["O", "4i", 0.2925, 0, 0.2987], ["O", "8j", 0.2417, 0.1843, 0.6991]], "relaxed_in": "r²SCAN", "before_relaxation": {"source": "a calculated one from the Alexandria database", "space_group": "C2/m", "cell": {"a": 5.501, "b": 9.787, "c": 5.76, "beta": 108.62}, "sites": [["Na", "4g", 0, 0.1638, 0], ["Cd", "2c", 0, 0, 0.5], ["Pt", "4h", 0, 0.3352, 0.5], ["O", "4i", 0.2934, 0, 0.301], ["O", "8j", 0.2419, 0.1848, 0.6973]]}}, "values": {"formation_energy_eV_per_atom": -1.123, "energy_above_hull_meV_per_atom": 36, "cohesive_energy_eV_per_atom": 4.0, "band_gap_eV": 1.88, "gap_is_direct": false, "least_direct_gap_eV": 2.12, "density_g_per_cm3": 7.66, "volume_Å3_per_atom": 12.7, "magnetic_order": "none", "formation_energy_with_spin_orbit_eV_per_atom": -1.139, "band_gap_with_spin_orbit_eV": 1.85, "least_direct_gap_with_spin_orbit_eV": 2.07, "dimensions_of_bonding": 3, "is_polar": false, "nearest_neighbours_Å": {"Pt–O": 2.04, "Cd–O": 2.22, "Na–O": 2.35}, "neighbours": {"Na": "6 O (2 at 2.35, 2 at 2.46 and 2 at 2.47 Å) [NaO₆ octahedron, angles 77 to 102°]", "Cd": "6 O (2 at 2.22 and 4 at 2.28 Å) [CdO₆ octahedron, angles 78 to 102°]", "Pt": "6 O (2 at 2.04, 2 at 2.06 and 2 at 2.07 Å) [PtO₆ octahedron, angles 79 to 96°]", "O1": "2 Pt at 2.07 Å, 1 Cd at 2.22 Å and 2 Na at 2.47 Å", "O2": "2 Pt at 2.04 and 2.06 Å (101° apart), 1 Cd at 2.28 Å and 2 Na at 2.35 and 2.46 Å"}, "shortest_distances_of_other_pairs_Å": {"Na–Na": 3.13, "Cd–Pt": 3.14, "Pt–Pt": 3.16, "Na–Cd": 3.23, "Na–Pt": 3.23}, "lowest_mixture_of_other_formulas": [{"formula": "Na2PtO3", "space_group": "Fddd", "share_of_atoms": 0.545, "formation_energy_eV_per_atom": -1.335, "structure_is_from": "the Materials Project"}, {"formula": "Cd2Pt3O8", "space_group": "R-3m", "share_of_atoms": 0.295, "formation_energy_eV_per_atom": -0.889, "structure_is_by_analogy": true}, {"formula": "Cd2PtO4", "space_group": "Pbam", "share_of_atoms": 0.159, "formation_energy_eV_per_atom": -1.059, "structure_is_from": "OQMD"}], "energy_above_that_mixture_meV_per_atom": 36}, "notes_on_the_results": {"notes": ["Through its 6 O, Na shares edges with 3 Na, 2 Cd and 4 Pt, and corners with 2 Cd and 4 Pt. Through its 6 O, Cd shares edges with 4 Na and 6 Pt, and corners with 4 Na. Through its 6 O, Pt shares edges with 4 Na, 3 Cd and 3 Pt, and corners with 4 Na.", "No moments survive from a start with parallel spins.", "The band gap is indirect, from the zone-boundary point k = (0, 1, 0) to a point near k = (0.71, 0, −0.35). The least direct gap lies at a point near k = (0.1, 1, 0.36). Here k is in the reciprocal axes of the conventional cell."]}, "run_times": {"relaxation_and_ground_state": ["The learned potential PET-MAD, first guess at the structure, which DFT may not use (11 atoms): 22 s on 4 vCPUs (Intel Xeon).", "Our DFT code, r²SCAN single point, 3 runs (11 atoms): from 4 s (45 k-points) to 11 s (294 k-points) on 4 vCPUs (AMD EPYC), summing to 25 s.", "Our DFT code, r²SCAN relaxation (11 atoms, 80 k-points, 5 steps): 9 s on 4 vCPUs (AMD EPYC).", "Our DFT code, r²SCAN single point with band energies (11 atoms, 80 k-points, bands at 152 k-points): 5 s on 16 vCPUs (AMD EPYC).", "Our DFT code, r²SCAN single point with band energies, 2 runs (11 atoms, 80 k-points): 6 s (bands at 17 k-points) and 9 s (bands at 16 k-points) on 4 vCPUs (AMD EPYC).", "Our DFT code, r²SCAN+SOC single point with band energies (11 atoms, 45 k-points, bands at 13 k-points): 8 s on 16 vCPUs (Intel Xeon).", "Together these used 8.2 vCPU-minutes."]}}